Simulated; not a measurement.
{"formula": "FeGeOTe", "space_group": "Pbcm", "property": "altermagnetism and spin splitting", "method": {"name": "r²SCAN+rVV10", "program": "dft", "known_error": "Its classing of a given order agreed with a second analysis for all 137 antiferromagnets in our tests, and r²SCAN overstated the largest splitting by 40% in the one metal that we set against photoemission (Yang et al., arXiv:2405.12575)."}, "notes": ["These values belong to the calculated collinear order, which may well not be the real one, and another order would have others.", "In the calculated order, spins are opposed in all of the Fe–Fe pairs at 2.88 Å and in none at 3.03 Å. The real crystal's pattern can be another.", "The remaining notes are on the crystal's structure and ground state.", "The crystal's relaxation began in space group Pca2_1 with 16 atoms in the primitive cell, and ended within 0.03 Å of the higher symmetry of space group Pbcm.", "Without a U, the gap in r²SCAN+rVV10 of a compound with moments on an open d shell can be several times too narrow.", "r²SCAN+rVV10 can choose the wrong magnetic order, or give one to a crystal that really has none."], "caution": "Some of these results are doubtful; see the notes after them.", "values": {"is_altermagnet": true, "largest_spin_moment_within_a_sphere_μB": 3.23, "wave_type": "d", "mean_splitting_in_the_top_1_eV_of_filled_states_eV": 0.064, "mean_splitting_in_the_bottom_1_eV_of_empty_states_eV": 0.051, "largest_splitting_in_those_filled_states_eV": 0.492, "is_clearly_below_other_sorts_of_order": false, "best_other_order_less_best_altermagnet_meV_per_magnetic_atom": 0.8}, "structure": {"cell": {"a": 8.702, "b": 5.865, "c": 5.762}, "sites": [["Fe", "4c", 0.0437, 0.25, 0], ["Ge", "4d", 0.2893, 0.5616, 0.25], ["O", "4d", 0.0604, 0.5595, 0.25], ["Te", "4d", 0.3092, 0.0365, 0.25]], "relaxed_in": "r²SCAN+rVV10", "starting_structure": "a calculated one from the Open Quantum Materials Database"}, "ground_state": {"method": "r²SCAN+rVV10", "program": "dft", "energy_above_hull_meV_per_atom": 275, "magnetic_order": "antiferromagnetic"}, "notes_on_the_results": {"notes": ["It is an altermagnet, of d-wave type. No translation or inversion takes one spin's atoms to the other's, but a twofold screw rotation does. So the two spins' bands are split, with a sign that changes across two surfaces through Γ. Of the orders that were searched, the best that isn't an altermagnet lies within 1 meV per Fe of it, which is too close to rank. That compares the best order of each sort on the structure and k-points of the search's rougher runs, and so leaves out what each gains by relaxing. The two oppose about the same shares of the near pairs of spins, so a list of orders by those shares may show them as one. An order that alternates from cell to cell is no altermagnet. For each of the 7 distinct ways to double the cell, the one that is most like this order was also run, with no atom moved from this order's own relaxed structure. The lowest of those, which alternates across the (100) planes, lies within 1 meV per Fe of it, which is too close to rank. The energy that is given for the best other order counts the lowest of the doubled cells too.", "The splittings leave out spin–orbit coupling, and are between each band and the same band of the other spin at its k-point. A mean splitting is over a mesh of 251 k-points that is skewed to keep off the planes where symmetry allows no splitting. The largest splitting found in the top 1 eV of the filled states is 0.49 eV, between −1.34 and −0.85 eV from the valence top, at a point near k = (0.46, 0.24, 0.22). Bands are paired in order of energy, which understates a splitting where they cross. Here k is in the reciprocal axes of the conventional cell.", "The remaining notes are on the crystal's structure and ground state.", "Started from a learned potential's guess instead, DFT relaxes the crystal into another form, with space group Pca2_1 and 19.49 Å³ per atom, which is 55 meV per atom lower, and which the energy above the hull doesn't count.", "Another structure of this formula, one from OQMD in space group Pnma, lies 41 meV per atom below the crystal."]}, "run_times": {"this_property": ["r²SCAN+rVV10 single point with band energies (16 atoms, 150 k-points, bands at 125 k-points, spin-polarised): 2.6 min on 16 vCPUs (Intel Xeon).", "r²SCAN+rVV10 single point, 8 runs (spin-polarised): from 13 s (16 atoms, 64 k-points) to 65 s (32 atoms, 32 k-points) on 16 vCPUs, summing to 4.1 min.", "Together these used 1.8 vCPU-hours."]}}